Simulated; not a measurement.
{"formula": "C12H14ClN5O4", "space_group": "P-1", "property": "Bader charges", "method": {"name": "r²SCAN+rVV10, with Bader's analysis of the density", "program": "our DFT code", "known_error": "In our tests on over 100 crystals, our DFT code's and VASP's mean charges of an element differed by 0.01 e in the median, and by about 0.3 e at most, in perchlorates, where our DFT code's match a calculation with all the electrons."}, "notes": ["Sites are numbered by element in the order of the structure's list, and are given only where an element's atoms differ by 0.05 e or more.", "A Bader charge is not an oxidation state: in a salt it's usually smaller, and in an alloy it also counts how the atoms share the space.", "Our own script averages the atoms' charges, and gives any maximum of the density on a bond between two like atoms of a non-metal or metalloid to those atoms.", "The remaining notes are on the crystal's structure and ground state.", "In a crystal of molecules, the gap in r²SCAN+rVV10 was typically 35 to 45% narrower than by G₀W₀ in our tests."], "structure": {"cell": {"a": 5.128, "b": 10.78, "c": 12.704, "alpha": 73.11, "beta": 87.52, "gamma": 77.88}, "sites": [["C", "2i", -0.0121, 0.1479, 0.4143], ["C", "2i", 0.1298, 0.3885, 0.7408], ["C", "2i", 0.2195, 0.0273, 0.2996], ["C", "2i", 0.2371, 0.6398, 0.0297], ["C", "2i", 0.2363, 0.1497, 0.8607], ["C", "2i", 0.3407, 0.3729, 0.4872], ["C", "2i", 0.4044, 0.4729, 0.8027], ["C", "2i", 0.4307, 0.456, 0.1673], ["C", "2i", 0.4434, 0.3397, 0.8675], ["C", "2i", 0.4631, 0.7998, 0.3586], ["C", "2i", 0.4793, 0.9371, 0.284], ["C", "2i", 0.4846, 0.0562, 0.8377], ["H", "2i", -0.025, 0.3709, 0.6951], ["H", "2i", 0.0423, 0.7561, 0.6479], ["H", "2i", 0.0494, 0.7784, 0.8946], ["H", "2i", 0.0237, 0.158, 0.4947], ["H", "2i", 0.0496, 0.3748, 0.0685], ["H", "2i", 0.061, 0.1443, 0.8178], ["H", "2i", 0.1834, 0.8973, 0.5851], ["H", "2i", 0.1771, 0.3882, 0.4301], ["H", "2i", 0.198, 0.1234, 0.9488], ["H", "2i", 0.3057, 0.4474, 0.5315], ["H", "2i", 0.3392, 0.924, 0.1303], ["H", "2i", 0.3563, 0.0315, 0.6863], ["H", "2i", 0.4691, 0.9547, 0.8825], ["H", "2i", 0.471, 0.6261, 0.5559], ["O", "2i", 0.0262, 0.0598, 0.2386], ["O", "2i", 0.228, 0.0625, 0.3912], ["O", "2i", 0.2934, 0.7399, 0.3502], ["O", "2i", 0.3455, 0.2436, 0.5641], ["N", "2i", 0.0507, 0.689, 0.9492], ["N", "2i", 0.2072, 0.5009, 0.7239], ["N", "2i", 0.2564, 0.5093, 0.0859], ["N", "2i", 0.2648, 0.2872, 0.8257], ["N", "2i", 0.3832, 0.7209, 0.05], ["Cl", "2i", 0.4481, 0.2906, 0.2374]], "relaxed_in": "r²SCAN+rVV10", "starting_structure": "a measured one from the Crystallography Open Database"}, "values": {"mean_charges_e": {"C": 0.79, "H": 0.14, "O": -1.19, "N": -1.29, "Cl": -0.22}, "charges_of_unlike_sites_e": {"C1": 0.38, "C2": 1.06, "C3": 1.66, "C4": 1.65, "C5": 0.36, "C6": 0.38, "C7": 0.51, "C8": 0.76, "C9": 1.08, "C10": 1.66, "C11": 0.02, "C12": 0.02, "H1": 0.16, "H2": 0.1, "H3": 0.48, "H4": 0.08, "H5": 0.49, "H6": 0.08, "H7": 0.06, "H8": 0.08, "H9": 0.06, "H10": 0.07, "H11": 0.05, "H12": 0.09, "H13": 0.06, "H14": 0.08, "O1": -1.24, "O2": -1.15, "O3": -1.24, "O4": -1.15, "N1": -1.31, "N2": -1.24, "N3": -1.29, "N4": -1.33, "N5": -1.29}, "mean_basin_volumes_Å3": {"C": 7.0, "H": 5.6, "O": 15.8, "N": 14.5, "Cl": 27.0}}, "ground_state": {"method": "r²SCAN+rVV10", "program": "our DFT code", "energy_above_hull_meV_per_atom": 235, "magnetic_order": "none"}, "notes_on_the_results": {"notes": ["The remaining notes are on the crystal's structure and ground state.", "Its volume ends 8% smaller than in the measured structure from which it began. The calculation leaves out thermal and zero-point expansion."]}, "run_times": {"this_property": ["Our DFT code, r²SCAN+rVV10 single point with Bader charges (72 atoms, 84 k-points): 83 s on 16 vCPUs (Intel Xeon)."]}}